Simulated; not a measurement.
{"formula": "NiPdGe", "space_group": "P4/nmm", "property": "dilute substitutional solute", "of": {"solute": "Sc"}, "method": {"name": "r²SCAN supercell, relaxed in a fixed cell and corrected for its strain", "program": "dft", "known_error": "In pure non-magnetic metals, plain r²SCAN missed 22 measured heats of solution by 0.13 eV on average and up to 0.5, 32 changes of volume by 0.6 Å³ and up to 3.8, with transition metals' the worst, and 18 bindings with a vacancy by 0.07 eV and up to 0.2, and all three heats at saturation were 0.3 to 0.7 eV too high; no compound was checked."}, "notes": ["One atom of Sc took the place of one of Ge or Pd or Ni in a supercell of 48 atoms that repeats every 9.5 Å, and the atoms were relaxed in the fixed cell. Each of three unlike sites was calculated."], "caution": "The crystal's structure or ground state is in some doubt; see the notes after the results.", "structure": {"origin_choice": 2, "cell": {"a": 3.609, "c": 6.214}, "sites": [["Ni", "2a", 0.75, 0.25, 0], ["Pd", "2c", 0.25, 0.25, 0.3604], ["Ge", "2c", 0.25, 0.25, 0.7561]], "relaxed_in": "r²SCAN", "starting_structure": "a calculated one from the Materials Project"}, "values": {"replaces": "Ge", "heat_of_solution_from_its_element_eV": -0.96, "chemical_potential_of_the_replaced_atom_for_that_heat_from_its_element_eV": -1.06, "replaces_at_saturation": "Pd", "heat_of_solution_at_saturation_eV": 1.22, "change_of_volume_Å3_per_solute_atom": 5.9}, "ground_state": {"method": "r²SCAN", "program": "dft", "energy_above_hull_meV_per_atom": 0, "magnetic_order": "none"}, "notes_on_the_results": {"notes": ["Its heat of solution on Ge is −0.96 eV, counted from hcp Sc (space group P6_3/mmc, ferromagnetic in r²SCAN, unlike the real metal; the moments lower that metal by about 40 meV per Sc atom), so dissolving it gives off heat. That is for the growth of the host that favours the solute most, with a chemical potential, counted from the element at 0 K, of −1.06 eV for Ge, in equilibrium with elemental Ni and solid Pd₂Ge from the Materials Project. The heat would be −0.81 eV on Pd and 0.88 eV on Ni, in the growth that favours each. So those differences needn't be site preferences. The Sc prefers the site of Ge to that of Pd by 0.68 eV where the host is grown poorest in Ge, and the site of Pd to that of Ge by 0.85 eV where it is poorest in Pd or Ni. At saturation the heat on Pd is 1.22 eV, with chemical potentials, counted from the elements at 0 K, of −1.81 eV for Sc and −0.57 eV for Pd, in equilibrium with solid Ni₃Ge from the Materials Project, solid Sc₃Ni₄Ge₄ from the Materials Project and solid ScPd₅Ge from Alexandria. That heat depends on how stable solid ScPd₅Ge really is, for which only a predicted structure was used. The higher the heat at saturation, the less dissolves.", "With the Sc on Ge, relaxing moves the nearest atoms: 4 Ni by 0.02 Å outwards; 5 Pd by 0.09 to 0.27 Å outwards. The Sc ends 0.20 Å off the site, and as nearest neighbours has 4 Ni at 2.51 Å and 5 Pd at 2.53 to 2.69 Å. By the cell's stress and the host's bulk modulus, each atom of Sc would swell the crystal by 5.9 Å³, or 44% of a mean atom's volume. For the fixed cell's strain, 0.02 eV has been taken off its energy there. The Sc has next to no moment.", "On Pd the Sc would change the volume by +7.0 Å³, and has 5 Ge at 2.67 to 2.70 Å, 4 Ni at 2.82 Å and 4 Pd at 3.13 Å. On Ni it would change the volume by +13.5 Å³, and has 4 Ni at 2.55 Å, 4 Ge at 2.60 Å and 4 Pd at 2.85 Å.", "No site between the atoms was calculated. Each cell was relaxed again after the Sc had been pushed 0.3 Å off its place, so that no symmetry could hold it. That gained no more than 0.02 eV. A lower form may still have been missed. Zero-point motion and the entropy of vibrations are left out.", "The remaining notes are on the crystal's structure and ground state.", "Learned potentials relaxed some other structures of this formula and put them higher, and DFT didn't calculate them, so one may still be lower."]}, "run_times": {"this_property": ["Choice of a supercell: 3 s on 16 vCPUs (AMD EPYC).", "r²SCAN single point, 3 runs (6 atoms, 1,728 k-points): 14 to 16 s each on 4 vCPUs (AMD EPYC), summing to 45 s.", "r²SCAN single point, 6 runs (48 atoms): from 38 s (3×3×3 k-mesh, spin-polarised) to 78 s (6×6×6 k-mesh) on 16 vCPUs (AMD EPYC), summing to 6.0 min.", "r²SCAN relaxation in a fixed cell, 9 runs (48 atoms, 3×3×3 k-mesh): from 27 s (4 steps) to 83 s (5 steps) on 16 vCPUs (AMD EPYC), summing to 6.5 min.", "Together these used 3.4 vCPU-hours.", "Its runs, timed or not, include those on the perfect crystal, but not any shared ones behind its elements' energies and its competing phases."]}}